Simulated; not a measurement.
{"formula": "Cs3CuTeS9", "space_group": "Cmce", "property": "spin–orbit splittings at the band edges", "method": {"name": "r²SCAN with spin–orbit coupling", "program": "dft", "known_error": "In our tests on 11 semiconductors with no atom heavier than tellurium, r²SCAN's split-off energies were typically 5% under the measured ones (in Carrier and Wei, arXiv:cond-mat/0403409), while its gaps are usually too narrow, and its spin splittings have had only one test against measurement (Sakano et al., arXiv:1205.3005)."}, "notes": ["The bands, and so the gap, were made self-consistent with spin–orbit coupling, with no atom moved.", "The crystal has an inversion, which with time reversal keeps every level twofold, so no band's spins are split.", "Coordinates of k are in the reciprocal axes of the conventional cell.", "The remaining notes are on the crystal's structure and ground state.", "r²SCAN+rVV10 puts Cu's and Ag's filled d levels too high, so such a compound's gap is typically 0.6 to 1.1 eV too narrow, and can close."], "values": {"r²SCAN_gap_without_the_coupling_eV": 1.52, "r²SCAN_gap_with_the_coupling_eV": 1.5, "valence_top_at": "near k = (0, 0.67, 0)", "conduction_bottom_at": "Γ", "valence_spin_splitting_meV": 0, "valence_spin_splitting_coefficient_α_eV_Å": 0, "conduction_spin_splitting_meV": 0, "conduction_spin_splitting_coefficient_α_eV_Å": 0}, "structure": {"cell": {"a": 20.984, "b": 13.082, "c": 11.907}, "sites": [["Cs", "8f", 0, 0.0412, 0.1684], ["Cs", "16g", 0.1545, 0.2027, 0.6779], ["Cu", "8d", 0.4311, 0, 0], ["Te", "8f", 0, 0.2342, 0.4209], ["S", "8f", 0, 0.1221, 0.5842], ["S", "16g", 0.0872, 0.159, 0.9532], ["S", "16g", 0.1261, 0.063, 0.3538], ["S", "16g", 0.2093, 0.133, 0.4027], ["S", "16g", 0.2197, 0.0243, 0.0837]], "relaxed_in": "r²SCAN+rVV10", "starting_structure": "a measured one from the Crystallography Open Database"}, "ground_state": {"method": "r²SCAN+rVV10", "program": "dft", "energy_above_hull_meV_per_atom": 0, "magnetic_order": "none"}, "notes_on_the_results": {"notes": ["Without the coupling, neither edge is a threefold level that lies clear of the other bands, so no split-off energy is given."]}, "run_times": {"this_property": ["r²SCAN single point, 2 runs (56 atoms): 12 s (8 k-points) and 22 s (36 k-points) on 16 vCPUs (AMD EPYC).", "r²SCAN single point with band energies, 2 runs (56 atoms, 8 k-points): 14 s (bands at 12 k-points) and 37 s (bands at 25 k-points) on 16 vCPUs (AMD EPYC).", "r²SCAN+SOC single point with band energies (56 atoms, 8 k-points, with a search for the band edges over many further k-points): 75 s on 16 vCPUs (AMD EPYC).", "Together these used 43 vCPU-minutes."]}}